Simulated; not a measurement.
{"formula": "Ba6Pt3Ag", "space_group": "P2_1/m", "property": "Bader charges", "method": {"name": "r²SCAN, with Bader's analysis of the density", "program": "our DFT code", "known_error": "In our tests on over 100 crystals, our DFT code's and VASP's mean charges of an element differed by 0.01 e in the median, and by about 0.3 e at most, in perchlorates, where our DFT code's match a calculation with all the electrons."}, "notes": ["Sites are numbered by element in the order of the structure's list, and are given only where an element's atoms differ by 0.05 e or more.", "A Bader charge is not an oxidation state: in a salt it's usually smaller, and in an alloy it also counts how the atoms share the space.", "Our own script averages the atoms' charges, and gives any maximum of the density on a bond between two like atoms of a non-metal or metalloid to those atoms.", "Electrons between the atoms, as in an electride, count as an atom's unless the density has a maximum there.", "The values leave out spin–orbit coupling."], "structure": {"cell": {"a": 13.106, "b": 4.647, "c": 13.308, "beta": 108.87}, "sites": [["Ba", "2e", 0.038, 0.25, 0.3961], ["Ba", "2e", 0.1062, 0.25, 0.9436], ["Ba", "2e", 0.3723, 0.25, 0.5391], ["Ba", "2e", 0.5744, 0.25, 0.9109], ["Ba", "2e", 0.7189, 0.25, 0.2409], ["Ba", "2e", 0.7834, 0.25, 0.7376], ["Pt", "2e", 0.0527, 0.25, 0.166], ["Pt", "2e", 0.342, 0.25, 0.9214], ["Pt", "2e", 0.805, 0.25, 0.5011], ["Ag", "2e", 0.445, 0.25, 0.3009]], "relaxed_in": "r²SCAN", "starting_structure": "a calculated one from the Alexandria database"}, "values": {"mean_charges_e": {"Ba": 1.09, "Pt": -1.77, "Ag": -1.25}, "charges_of_unlike_sites_e": {"Ba1": 1.04, "Ba2": 1.13, "Ba3": 1.1, "Ba4": 1.1, "Ba5": 1.08, "Ba6": 1.1, "Pt1": -1.74, "Pt2": -1.74, "Pt3": -1.83}, "mean_basin_volumes_Å3": {"Ba": 33.8, "Pt": 44.4, "Ag": 47.7}}, "ground_state": {"method": "r²SCAN", "program": "our DFT code", "energy_above_hull_meV_per_atom": 31, "magnetic_order": "none"}, "run_times": {"this_property": ["Our DFT code, r²SCAN single point with Bader charges (20 atoms, 120 k-points): 47 s on 16 vCPUs (AMD EPYC)."]}}